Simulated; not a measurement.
{"material": "amorphous C₉₅H₅ at 3.186 g/cm³", "family": "covalent amorphous films", "design": {"base": "C", "second": "H", "second_percent": 5, "third": null, "third_percent": 0, "fourth": null, "fourth_percent": 0, "packing": 94}, "nominal_atomic_percent": {"C": 95.0, "H": 5.0}, "method": "One cell of this glass, which learned potentials quenched from the melt and DFT then relaxed. One cell's values scatter about the glass's. Springs hindered gas molecules from forming while it was hot, and where there is Si they also hinder any O from bonding to C or H. The density is an input. So fast a quench leaves far more dangling bonds than a real film has, and the composition may really crystallise or unmix. VASP then calculated the cells in r²SCAN+rVV10 at one k-point, without spin. A cell counts as relaxed if no force is over 0.15 eV/Å. A learned potential proposes how the ions follow a strain or a field, and directions in which it slides are pinned. That can leave one cell's modulus a fifth too high. The moduli are Voigt's averages, an upper bound. Neighbours are counted within 0.4 Å of the sum of their covalent radii but not across four-membered rings, and their means are over the atoms other than hydrogen. The mean bond length averages each kind of bond's median, and leaves out bonds to hydrogen. The formation energy is from the elements' crystals and molecules, whose runs had their own cutoff and k-meshes, with no correction. The electrons' responses are plain r²SCAN's. The spectrum is of independent electrons on a finer mesh, with the empty bands raised by HSE06's shift. The index is at 633 nm, from ε∞ in a finite field, with that spectrum's dispersion. A defect's absorption can pull a cell's index below √ε∞.", "check_against_measurements": {"summary": "Against measurements on deposited films, at their measured densities, this method's mean error, and its root-mean-square error in a change, were: Young's modulus 15% high and 31% (9 cases, and 4 with no value); index 31% high and 76% (10 cases, and 7 with no value); dielectric constant κ 4% low and 23% (13 cases, and 1 with no value). Over amorphous materials of all sorts, they were 1% high and 2% for 50 bond lengths, and 1% high and 13% for 53 coordination numbers. The index did no better than predicting no change. No formation energy or thermal conductivity was compared.", "properties": {"Young's modulus": {"bar": "missed, with an error in a change of 31%, against a bar of 22% and 143% for predicting no change", "least_change_taken_as_resolved": "37%"}, "dielectric constant κ": {"bar": "missed, with an error in a change of 23%, against a bar of 15% and 40% for predicting no change", "least_change_taken_as_resolved": "27%"}, "mean bond length": {"bar": "missed, with an error in a change of 2.7% among films, against a bar of 2% and 22% for predicting no change", "least_change_taken_as_resolved": "4%"}, "mean coordination number": {"bar": "missed, with an error in a change of 13% (15% among films), against a bar of 10% and 69% for predicting no change", "least_change_taken_as_resolved": "17%"}}, "failed": {"refractive index": "an error in a change of 76%, against a bar of 3.5% and 18% for predicting no change"}}, "atoms_in_the_cell": {"C": 99, "H": 6}, "density_g_per_cm3": 3.186, "youngs_modulus_gpa": 731.519, "mean_coordination": 3.737, "mean_bond_length_angstrom": 1.516, "formation_energy_ev_per_atom": 0.575, "pressure_gpa": 17.133, "bulk_modulus_gpa": 384.883, "shear_modulus_gpa": 309.12, "hse06_gap_between_levels_at_gamma_ev": 0.449, "failures": ["It gave no response to a field. Its gap in r²SCAN is under 0.25 eV, which is too narrow for a finite field."], "structure_from_the_learned_potential": {"cubic_cell_side_angstrom": 8.54, "positions_angstrom": {"C": [[5.127, 6.756, 0.983], [0.193, 0.122, 6.746], [3.969, 3.923, 7.91], [8.234, 1.205, 0.385], [0.891, 3.813, 7.934], [8.393, 0.073, 4.286], [3.077, 5.867, 2.688], [1.198, 5.499, 4.263], [7.778, 2.502, 4.939], [4.835, 1.263, 3.853], [4.808, 3.948, 3.599], [1.74, 1.142, 2.922], [7.267, 3.105, 2.328], [5.41, 4.006, 1.347], [0.944, 4.999, 1.702], [1.998, 1.34, 5.356], [0.588, 3.806, 0.867], [1.714, 0.516, 1.605], [7.625, 6.281, 7.48], [7.969, 1.871, 2.693], [7.259, 8.099, 2.072], [1.465, 2.775, 1.402], [5.569, 1.071, 7.487], [8.015, 3.306, 7.218], [6.531, 5.197, 7.837], [1.172, 3.433, 3.525], [4.456, 6.922, 4.882], [5.107, 7.16, 3.488], [3.836, 2.875, 7.099], [0.141, 6.106, 1.175], [7.451, 0.92, 1.65], [4.618, 1.468, 5.308], [4.645, 8.454, 7.785], [2.84, 7.3, 0.433], [0.935, 2.313, 2.721], [4.342, 7.948, 0.646], [2.275, 7.998, 7.847], [3.564, 3.293, 2.966], [6.356, 4.566, 5.441], [6.663, 6.102, 5.23], [4.887, 0.121, 3.075], [5.948, 1.421, 1.268], [8.378, 2.401, 6.178], [7.952, 8.07, 5.649], [3.276, 0.536, 5.757], [4.875, 2.544, 3.143], [3.812, 5.483, 5.102], [2.592, 2.843, 5.22], [2.688, 5.157, 4.067], [2.33, 7.825, 4.068], [5.816, 1.089, 6.087], [0.381, 6.296, 8.208], [2.466, 5.076, 1.548], [7.672, 3.494, 0.941], [2.419, 7.16, 2.831], [7.486, 2.449, 8.414], [3.164, 5.61, 6.386], [1.827, 5.688, 6.469], [5.184, 6.042, 8.059], [2.985, 3.577, 1.613], [4.591, 6.161, 2.408], [0.52, 4.664, 3.192], [1.654, 2.098, 7.779], [4.121, 3.629, 0.716], [8.073, 0.045, 8.036], [2.519, 3.605, 3.954], [3.092, 1.819, 7.67], [2.698, 5.741, 0.174], [7.219, 5.815, 1.447], [0.939, 1.459, 6.5], [7.563, 4.287, 3.277], [7.601, 7.706, 3.313], [4.772, 4.229, 5.042], [6.657, 6.596, 3.763], [1.213, 1.527, 0.597], [3.85, 5.37, 7.704], [0.765, 5.855, 5.492], [6.974, 7.508, 8.106], [6.716, 4.626, 0.655], [0.902, 7.74, 7.723], [6.605, 7.131, 1.07], [4.706, 0.517, 1.631], [7.949, 6.479, 5.922], [5.36, 4.894, 2.609], [7.214, 3.766, 4.577], [3.28, 0.381, 7.257], [4.075, 2.894, 5.661], [1.412, 0.42, 4.168], [7.836, 1.445, 4.043], [5.668, 7.134, 5.825], [6.758, 5.432, 2.827], [3.301, 7.834, 5.005], [2.182, 7.805, 1.63], [6.443, 8.433, 5.528], [1.437, 5.335, 7.802], [5.834, 2.705, 2.036], [5.494, 7.289, 7.306], [6.157, 1.777, 8.426], [6.662, 4.108, 6.852]], "H": [[3.904, 1.249, 1.554], [2.002, 3.425, 5.917], [2.782, 1.426, 3.086], [0.382, 7.009, 1.686], [6.341, 0.11, 4.479], [5.937, 3.34, 7.061]]}}, "structure_relaxed_by_dft": {"cubic_cell_side_angstrom": 8.54, "positions_angstrom": {"C": [[5.128, 6.746, 0.984], [0.182, 0.153, 6.736], [3.943, 3.949, 7.875], [8.264, 1.222, 0.387], [0.889, 3.83, 7.938], [8.39, 0.076, 4.288], [3.078, 5.863, 2.689], [1.201, 5.539, 4.25], [7.757, 2.504, 4.949], [4.843, 1.249, 3.852], [4.796, 3.939, 3.583], [1.749, 1.163, 2.941], [7.263, 3.1, 2.321], [5.388, 3.954, 1.304], [0.935, 5.001, 1.71], [2.003, 1.331, 5.362], [0.574, 3.816, 0.872], [1.73, 0.535, 1.606], [7.626, 6.28, 7.481], [7.972, 1.877, 2.697], [7.273, 8.086, 2.066], [1.44, 2.781, 1.413], [5.592, 1.055, 7.48], [8.04, 3.331, 7.216], [6.528, 5.196, 7.831], [1.184, 3.452, 3.537], [4.458, 6.908, 4.887], [5.099, 7.142, 3.491], [3.902, 2.916, 7.064], [0.133, 6.105, 1.184], [7.478, 0.917, 1.649], [4.627, 1.462, 5.297], [4.66, 8.454, 7.793], [2.851, 7.317, 0.448], [0.918, 2.322, 2.739], [4.345, 7.941, 0.648], [2.275, 8.02, 7.873], [3.551, 3.294, 2.96], [6.338, 4.569, 5.434], [6.661, 6.096, 5.227], [4.885, 0.104, 3.079], [5.976, 1.393, 1.264], [8.446, 2.465, 6.141], [7.944, 8.07, 5.643], [3.27, 0.536, 5.768], [4.867, 2.525, 3.132], [3.811, 5.494, 5.109], [2.593, 2.837, 5.225], [2.695, 5.167, 4.072], [2.338, 7.82, 4.073], [5.806, 1.059, 6.068], [0.378, 6.305, 8.223], [2.458, 5.081, 1.554], [7.666, 3.497, 0.932], [2.386, 7.145, 2.84], [7.51, 2.446, 8.402], [3.168, 5.633, 6.401], [1.819, 5.703, 6.479], [5.186, 6.039, 8.066], [2.937, 3.58, 1.618], [4.582, 6.149, 2.396], [0.52, 4.68, 3.191], [1.676, 2.116, 7.774], [4.042, 3.52, 0.675], [8.093, 0.049, 8.027], [2.522, 3.615, 3.976], [3.147, 1.864, 7.756], [2.699, 5.744, 0.18], [7.211, 5.809, 1.441], [0.965, 1.475, 6.495], [7.553, 4.28, 3.271], [7.605, 7.695, 3.309], [4.769, 4.231, 5.034], [6.642, 6.586, 3.752], [1.226, 1.542, 0.595], [3.849, 5.39, 7.72], [0.764, 5.872, 5.504], [6.964, 7.5, 8.091], [6.705, 4.618, 0.641], [0.886, 7.763, 7.761], [6.605, 7.128, 1.067], [4.723, 0.501, 1.635], [7.954, 6.487, 5.923], [5.34, 4.876, 2.575], [7.19, 3.772, 4.573], [3.299, 0.406, 7.282], [4.084, 2.896, 5.64], [1.41, 0.421, 4.176], [7.777, 1.442, 4.055], [5.669, 7.117, 5.826], [6.744, 5.417, 2.814], [3.295, 7.833, 5.027], [2.16, 7.815, 1.634], [6.43, 8.406, 5.518], [1.446, 5.353, 7.819], [5.832, 2.687, 2.023], [5.51, 7.284, 7.312], [6.193, 1.746, 8.413], [6.676, 4.109, 6.843]], "H": [[3.913, 1.227, 1.564], [2.011, 3.419, 5.93], [2.784, 1.457, 3.099], [0.368, 7.006, 1.706], [6.313, 0.039, 4.473], [5.967, 3.325, 7.04]]}}, "run_times": ["melt and quenches on learned NEPs in LAMMPS, and an anneal on PET-MAD-S 1.6, 6 runs (101 to 106 atoms): 3,753 to 7,842 s each on 4 vCPUs (AMD EPYC, Intel Xeon).", "r²SCAN+rVV10 relaxation in VASP, 6 runs (101 to 106 atoms): 206 to 753 s each on 16 vCPUs (AMD EPYC, Intel Xeon).", "a step, with no result, 4 runs: 42 to 2,665 s each on 16 vCPUs (AMD EPYC, Intel Xeon).", "r²SCAN+rVV10 elastic constants in VASP, 6 runs (101 to 106 atoms): 373 to 940 s each on 16 vCPUs (AMD EPYC, Intel Xeon).", "HSE06 levels in VASP, 4 runs (101 to 106 atoms): 57 to 653 s each on 16 vCPUs (AMD EPYC).", "r²SCAN optical spectrum in VASP, 4 runs (101 to 106 atoms): 250 to 441 s each on 16 vCPUs (AMD EPYC)."]}